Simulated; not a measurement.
{"formula": "Sc3MgGa2", "space_group": "P-3m1", "property": "relaxed structure and formation energy", "method": {"name": "r²SCAN", "program": "dft", "known_error": "On alloys and other crystals with few anions or none in our tests, it missed measured formation enthalpies by 0.05 eV per atom and volumes by 1.5% on average. Its competing phases and elements may have used any of our builds. Put on one zero, their energies agreed within 0.13 meV per atom in nine of ten, but about one magnetic run in fifty ended in another state."}, "notes": ["A learned potential took the relaxation's first steps, and DFT finished it. No distortion of lower symmetry was looked for, except any that an order of spins or orbitals brings, so the crystal may be unstable against one.", "The hull is built from a list of measured and predicted phases of these elements, in the same method. Most of those were relaxed by a learned potential and then loosely by DFT, which in a few left the potential's cell as it was.", "In our tests the cohesive energies of 22 transition metals missed by 0.4 eV per atom on average, and a compound carries its elements' errors in proportion.", "The states at the Fermi level are averaged over about 0.1 eV.", "A label such as Sc1 counts that element's sites, in the structure's order.", "The formation energy is relative to hcp Sc (ferromagnetic in r²SCAN, unlike the real metal; the moments lower that metal by about 40 meV per Sc atom), hcp Mg and α-Ga.", "Our list of phases has no other structure of this formula, so none was compared."], "structure": {"cell": {"a": 4.804, "c": 11.826}, "sites": [["Sc", "2c", 0, 0, 0.2393], ["Sc", "2d", "1/3", "2/3", 0.073], ["Sc", "2d", "1/3", "2/3", 0.5803], ["Mg", "2d", "1/3", "2/3", 0.3285], ["Ga", "1a", 0, 0, 0], ["Ga", "1b", 0, 0, 0.5], ["Ga", "2d", "1/3", "2/3", 0.8199]], "relaxed_in": "r²SCAN", "before_relaxation": {"source": "a calculated one from the Alexandria database", "space_group": "P-3m1", "cell": {"a": 4.82, "c": 11.832}, "sites": [["Sc", "2c", 0, 0, 0.2406], ["Sc", "2d", "1/3", "2/3", 0.0742], ["Sc", "2d", "1/3", "2/3", 0.5805], ["Mg", "2d", "1/3", "2/3", 0.3291], ["Ga", "1a", 0, 0, 0], ["Ga", "1b", 0, 0, 0.5], ["Ga", "2d", "1/3", "2/3", 0.821]]}}, "values": {"formation_energy_eV_per_atom": -0.472, "energy_above_hull_meV_per_atom": 64, "cohesive_energy_eV_per_atom": 3.72, "band_gap_eV": 0.0, "states_at_fermi_level_per_eV_per_atom": 0.57, "unenhanced_sommerfeld_coefficient_mJ_per_K2_per_mol_of_atoms": 1.35, "density_g_per_cm3": 4.2, "volume_Å3_per_atom": 19.69, "magnetic_order": "none", "dimensions_of_bonding": 3, "is_polar": false, "nearest_neighbours_Å": {"Sc–Ga": 2.83, "Sc–Mg": 2.97}, "neighbours": {"Sc1": "5 Ga (1 at 2.83, 3 at 2.86 and 1 at 3.08 Å), 3 Mg at 2.97 Å and 6 Sc (3 at 3.40 and 3 at 3.50 Å)", "Sc2": "7 Ga (3 at 2.90, 1 at 2.99 and 3 at 3.05 Å), 1 Mg at 3.02 Å and 6 Sc (3 at 3.27 and 3 at 3.40 Å)", "Sc3": "4 Ga (1 at 2.83 and 3 at 2.93 Å), 4 Mg at 2.98 Å and 6 Sc (3 at 3.36 and 3 at 3.50 Å)", "Mg": "8 Sc (3 at 2.97, 4 at 2.98 and 1 at 3.02 Å) and 6 Ga (3 at 3.28 and 3 at 3.44 Å)", "Ga1": "8 Sc (2 at 2.83 and 6 at 2.90 Å) [cube]", "Ga2": "8 Sc (6 at 2.93 and 2 at 3.08 Å) and 6 Mg at 3.44 Å", "Ga3": "8 Sc at 2.83 to 3.05 Å and 3 Mg at 3.28 Å"}, "shortest_distances_of_other_pairs_Å": {"Ga–Ga": 3.5}, "lowest_mixture_of_other_formulas": [{"formula": "Sc3Ga2", "space_group": "I4/mcm", "share_of_atoms": 0.833, "formation_energy_eV_per_atom": -0.643, "structure_is_from": "the Materials Project"}, {"formula": "Mg", "share_of_atoms": 0.167}], "energy_above_that_mixture_meV_per_atom": 64}, "notes_on_the_results": {"notes": ["No lower state came from starting with parallel or opposed spins."]}, "run_times": {"relaxation_and_ground_state": ["The learned potential PET-MAD, first guess at the structure, which DFT may not use (12 atoms): 11 s on 4 vCPUs (AMD EPYC).", "r²SCAN single point, 11 runs (12 atoms): from 7 s (144 k-points, light settings) to 22 s (500 k-points) on 4 vCPUs (AMD EPYC), summing to 2.9 min.", "r²SCAN relaxation (12 atoms, 243 k-points, 5 steps): 8 s on 16 vCPUs (AMD EPYC).", "r²SCAN single point with band energies (12 atoms, 243 k-points, bands at 139 k-points): 13 s on 16 vCPUs (AMD EPYC).", "Together these used 18 vCPU-minutes."]}}